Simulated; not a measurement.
{"title": "A matched pair for the selective deposition of HfO₂: HfCl₄, with aniline as the inhibitor, on Cu(111) and on methylated SiO₂", "precursor": "HfCl₄ [hafnium tetrachloride]", "inhibitor": "aniline", "co-reactant": "H₂O [water]", "series": ["Selective deposition: HfCl₄ [hafnium tetrachloride], after aniline, on two surfaces. The first is bare Cu(111), and the second is each member in turn"], "method": "Plane-wave PAW DFT, on periodic slabs. Learned potentials quenched any glass and proposed the poses and paths, and r²SCAN+rVV10 refined the lowest, so it gives the structures, bond lengths and charges. The other functionals' energies are single points on those structures, with hybrids only where the slab has a gap. A lower pose or path may exist, and only a few sorts of first reaction were searched. On a layer those were up to three sorts at what is left of the surface, and one attack on the inhibitor.", "known_errors": "Such calculations failed our test of whether they predict a measured selectivity. A kinetic rule, which we fixed beforehand, turned their energies into a call of growth on one surface, on the other, or with no selectivity. It was right for 22 of 50 published cases (44%), where always saying “no selectivity” is right for 25. Of the 25 selective cases it got 6 and had 3 backwards, and it called 9 of the other 25 selective. Where all the functionals agreed it was right for 19 of 38. On 24 further cases it got 11, as does that same guess. This tests the slabs, the energies and that rule together, and says nothing of any one energy's accuracy. The simpler comparisons of rates that are given here weren't tested themselves, and neither they nor the methods' agreement should be read as a forecast of whether or where a film grows. Each surface is one small, ideal patch, which is taken to stay as it is. A rate is that of the most reactive site that was found, however scarce, so a face with few such sites can seem as reactive as one with many. Steps, grain boundaries, dirt, later reactions, the precursor's decomposition in the gas and the growth of nuclei are left out, so a ratio of first steps' rates isn't a film's selectivity. This method's transition states missed our check against measurements: r²SCAN+rVV10 put 18 of 19, mostly of small molecules on silicon and metals, lower against the gas than experiments do, and was off by 0.38 eV on average (76% of their mean size, or 3.7 decades in a rate at 250 °C), and rev-vdW-DF2 by 0.30 eV (59%). A second check judged r²SCAN+rVV10's mean errors by pass marks that we fixed beforehand. Its measurements are mostly of small molecules, and its desorptions mostly of weakly bound ones, near 200 K. The 55 free-energy barriers to desorption from metals were 22% off, mostly too high, which passes, but is no better than guessing one value for all (rev-vdW-DF2 was 30% off, mostly too low, and misses). Without Au and Ag r²SCAN+rVV10's error is 32%, which would miss. The 31 on bare oxides and graphite were 18% off, which passes (rev-vdW-DF2 was 29% off, and misses). The 20 prefactors of desorption were 1.5 decades off, mostly too high, which only just passes, but is no better than guessing one value for all. The 16 free-energy barriers to a first reaction on metals were 26% off, mostly too low, which misses (rev-vdW-DF2 was 26% off, mostly too low, and misses). The 14 free-energy barriers to a layer's decomposition on metals were 51% off, mostly too high, which misses, and is no better than guessing one value for all (rev-vdW-DF2 was 50% off, and misses). The worst was four times too high, in a perfect layer that left its fragments no free site, and 3 more layers gave no value. The 10 chances that a precursor reacts at a collision were 4.2 decades off, too high in 8, which misses, and is no better than guessing one value for all (rev-vdW-DF2 was 4.0 decades off, too high in 8, and misses). About half of those references are our estimates from the dose that saturates a face, whereas the calculation is for its best site. The 12 chances that H₂ or CH₄ reacts at a collision with a metal were 1.6 decades off, too high in 12, which passes (rev-vdW-DF2 was 1.0 decades off, too high in 10, and passes). The 43 full layers' densities were 27% off, which misses. On metals the outcome was right for 42 of 43 molecules that react on heating, and 18 of 27 that leave whole, which misses. Another 5 of its slowest cases hadn't ended. No rate was checked for a precursor of Mo, Ru or Hf, on a native oxide, or for any precursor on a layer. The methylated SiO₂ slab may not be in its lowest form. ", "definitions": "Energies are electronic ones, in eV, with no zero-point term. A binding energy, a top and a reaction energy count from the surface and the molecule apart, and are negative where they lie lower. A reaction's top is its highest saddle, or what stands in for one, and its products may lie higher still. Its barrier is that top above the whole molecule's bound state, as it's given. No barrier was searched between that state and the gas or a path's start, so the desorption barrier is taken as the binding's size. A reaction's values are those of the site where its path was followed, and its product may lie lower at another. A table of the fastest reaction's rates takes each method's own fastest at each temperature. But on a layer each reaction's way in from the gas was followed too, and gives the top where it's the harder step. A layer's loss counts from the intact layer, with any co-reactant apart. It's that of one of the better-held molecules, so a weaker one may go sooner, and the last ones later. A method that has no value for it is given r²SCAN+rVV10's in the fates. Those and the uptakes are a freshly dosed layer's, before any co-reactant. A star marks what is bound to the surface, and ·H a molecule or ligand that has taken up a hydrogen.", "rates": {"about": "Rates are by transition-state theory, from each named method's energies on r²SCAN+rVV10's structures, with a value for each temperature. The spread is the range of the methods' logarithms. rev-vdW-DF2 and optB88-vdW are close kin, so their agreement shows little. Gases are ideal, with their translation, rigid rotation, symmetry number and spin. Calculated vibrations are r²SCAN+rVV10's harmonic ones, of the whole molecule and of the surface's light atoms that it engages. A small imaginary one counts as real, and any under 50 cm⁻¹ is raised to that. Vibrations from the clean face are r²SCAN+rVV10's harmonic ones for the same sort of state without the inhibitor, so they leave out any entropy that crowding takes. Estimated vibrations come from a rule of ours, which turns a gas's rigid motions into soft vibrations and is fitted to calculated ones, so their prefactors are only typical ones. On 919 calculated states, most of them outside that fit, it misses the free energy's thermal part by 12% on average (about 13-fold in a rate at 280 °C), and by far more with bulky ligands, so it's shifted to match a like calculated state where there is one. Every site is taken to cover 0.2 nm², to match the calculated one, to ignore its neighbours and to trap each molecule that strikes it while it's empty. Desorption follows from that by detailed balance. “At once” marks a constant over kT/h, about 10¹³ s⁻¹, where this theory fails and no spread is given. A reaction's rate is how fast an unreacted site is converted for good, if that were its only reaction. A product can fall back until its by-product leaves, or until a further step uses it up, which is assumed to take a second. Only the time that a site spends unreacted is counted, so a rate can exceed that step's. A layer's group that leaves as a molecule counts as lost only once it's in the gas. An H atom that splits off an arriving molecule on a metal is assumed not to return. The rate includes the wait for a molecule, so it can't exceed the collisions, and methods that all reach that limit may still differ on the barrier. Tunnelling, other conformers and a weakly bound molecule's free gliding are left out, so the spread isn't the whole error. These are single steps on an ideal face, and not rates of growth.", "celsius": [150, 250, 350], "pressures_Pa": {"precursor": 10, "inhibitor": 100, "co-reactant": 100}}, "surfaces": {"Cu(111)": {"is": "bare Cu(111)", "work_function_eV": {"r²SCAN+rVV10": 4.93}}, "methylated SiO₂": {"is": "amorphous SiO₂ with 4.1 Si–CH₃ per nm²", "note": "This is one patch of 1.5 nm² of one glass, whose sites differ from each other and from other patches'. It has strained small rings, and hollows about 5 Å deep. Its CH₃ are crowded, so taking one off can also release strain.", "slab's_band_edges_from_the_vacuum_eV": {"r²SCAN+rVV10": {"highest_filled": -7.25, "lowest_empty": -1.11}, "HSE06-D3(BJ)": {"highest_filled": -7.93}}}}, "precursor_on_the_clean_surfaces": {"Cu(111)": {"cell": "0.88 nm², 64 atoms before the gas, 4×4 k-points and 510 eV", "whole_molecule": {"held_by": "4 bonds between its Hf and the face's Cu and 3 bonds between its Cl and the face's Cu", "shortest_distances_Å": {"its Hf to the face's Cu": 2.51, "its Cl to the face's Cu": 2.43}, "its_most_stretched_bond": "Hf–Cl, by 8%", "bader_charge_of_the_bound_molecule_e": -0.3, "binding_energy_eV": {"r²SCAN+rVV10": -1.24, "rev-vdW-DF2": -0.72, "optB88-vdW": -0.78, "spread": "0.52 eV (42%)"}, "vibrations": "calculated", "desorption": {"log10_prefactor_per_second_at_250_C": 16.5, "log10_rate_constant_per_second": {"r²SCAN+rVV10": [3.0, 5.6, 7.4], "rev-vdW-DF2": [9.2, 10.6, 11.6], "optB88-vdW": [8.5, 10.1, 11.1], "spread": [6.2, 5.0, 4.2]}}}, "fastest_reaction_by_r²SCAN+rVV10_at_250_C": {"equation": "HfCl₄ → HfCl₃* + Cl*", "doubts": ["Some of these results are doubtful; see the notes after them."], "sort": "scission of its Hf–Cl bond", "lengths_at_its_top_Å": {"Hf–Cl, parting": 2.95}, "bader_charge_of_the_gas's_atoms_at_its_end_e": -0.21, "reaction_energy_eV": {"r²SCAN+rVV10": -1.19, "rev-vdW-DF2": -0.71, "optB88-vdW": -0.77, "spread": "0.48 eV (40%)"}, "vibrations": "calculated", "log10_prefactor_per_second_at_250_C": 12.8, "notes_on_the_results": {"doubts": ["By r²SCAN+rVV10 at 250 °C its product mostly falls back, so its rate rests on the assumed further step, and would be higher if that is quicker, as when its parts move apart on the metal or one of them desorbs."]}}}, "methylated SiO₂": {"cell": "1.45 nm², 113 atoms before the gas, 1×1 k-points and 540 eV", "whole_molecule": {"held_by": "2 bonds between its Hf and the face's O", "shortest_distances_Å": {"its Hf to the face's O": 2.35}, "its_most_stretched_bond": "Hf–Cl, by 4%", "bader_charge_of_the_bound_molecule_e": -0.07, "binding_energy_eV": {"r²SCAN+rVV10": -0.93, "rev-vdW-DF2": -0.76, "optB88-vdW": -0.99, "HSE06-D3(BJ)": -1.05, "ωB97M-V": -1.07, "spread": "0.31 eV (33%)"}, "vibrations": "calculated", "desorption": {"log10_prefactor_per_second_at_250_C": 16.8, "log10_rate_constant_per_second": {"r²SCAN+rVV10": [6.9, 8.8, 10.1], "rev-vdW-DF2": [9.0, 10.5, 11.5], "optB88-vdW": [6.3, 8.3, 9.6], "HSE06-D3(BJ)": [5.5, 7.7, 9.1], "ωB97M-V": [5.2, 7.4, 8.9], "spread": [3.8, 3.1, 2.6]}}}, "fastest_reaction_by_r²SCAN+rVV10_at_250_C": {"equation": "HfCl₄ → HfCl₃* + Cl*, opening one of the face's Si–O bonds", "doubts": ["Some of these results are doubtful; see the notes after them."], "sort": "scission of its Hf–Cl bond", "lengths_at_its_top_Å": {"Hf–Cl, parting": 2.56, "O–Si, parting": 2.18, "Hf–O, forming": 2.09, "Cl–Si, forming": 2.31}, "bader_charge_of_the_gas's_atoms_at_its_end_e": -0.18, "reaction_energy_eV": {"r²SCAN+rVV10": -1.33, "rev-vdW-DF2": -1.31, "optB88-vdW": -1.54, "HSE06-D3(BJ)": -1.53, "ωB97M-V": -1.42, "spread": "0.23 eV (17%)"}, "vibrations": "calculated and estimated", "log10_prefactor_per_second_at_250_C": 13.2, "notes_on_the_results": {"doubts": ["Its top has no imaginary vibration among the atoms that were moved, so it's very flat, or needs more of the face to move."]}}, "other_reactions": [{"equation": "HfCl₄ → HfCl₃* + Cl*", "doubts": ["Some of these results are doubtful; see the notes after them."], "r²SCAN+rVV10": {"reaction_energy_eV": -1.33}, "notes_on_the_results": {"doubts": ["Its top has no imaginary vibration among the atoms that were moved, so it's very flat, or needs more of the face to move."]}}]}}, "inhibitor_on_the_clean_surfaces": {"Cu(111)": {"cell": "0.88 nm², 64 atoms before the gas, 4×4 k-points and 510 eV", "whole_molecule": {"held_by": "1 bond between its N and the face's Cu", "shortest_distances_Å": {"its N to the face's Cu": 2.21}, "bader_charge_of_the_bound_molecule_e": 0.06, "binding_energy_eV": {"r²SCAN+rVV10": -1.18, "rev-vdW-DF2": -0.86, "optB88-vdW": -0.96, "spread": "0.32 eV (27%)"}, "vibrations": "calculated", "desorption": {"log10_prefactor_per_second_at_250_C": 17.2, "log10_rate_constant_per_second": {"r²SCAN+rVV10": [4.3, 6.8, 8.4], "rev-vdW-DF2": [8.1, 9.8, 11.0], "optB88-vdW": [6.9, 8.9, 10.2], "spread": [3.8, 3.0, 2.6]}}}, "fastest_reaction_by_r²SCAN+rVV10_at_250_C": {"equation": "aniline → NHPh* + H*, by N–H scission", "doubts": ["Some of these results are doubtful; see the notes after them."], "sort": "scission of its N–H bond", "lengths_at_its_top_Å": {"N–H, parting": 1.62}, "bader_charge_of_the_gas's_atoms_at_its_end_e": -0.78, "vibrations": "calculated", "log10_prefactor_per_second_at_250_C": 12.5, "notes_on_the_results": {"doubts": ["By r²SCAN+rVV10 at 250 °C its H could return within a second, so its rate holds only if that H is carried off.", "Its reaction energy is that of a lower form of the product, to which no way was calculated."]}}, "other_reactions": [{"equation": "aniline → C₆H₆N* + H*, by C–H scission"}]}, "methylated SiO₂": {"cell": "1.45 nm², 113 atoms before the gas, 1×1 k-points and 540 eV", "whole_molecule": {"held_by": "no bond or hydrogen bond, going by distances", "shortest_distances_Å": {"its H to the face's O": 2.39}, "bader_charge_of_the_bound_molecule_e": 0.03, "binding_energy_eV": {"r²SCAN+rVV10": -0.83, "rev-vdW-DF2": -0.76, "optB88-vdW": -1.04, "HSE06-D3(BJ)": -0.93, "ωB97M-V": -0.92, "spread": "0.28 eV (34%)"}, "vibrations": "calculated", "desorption": {"log10_prefactor_per_second_at_250_C": 16.9, "log10_rate_constant_per_second": {"r²SCAN+rVV10": [8.3, 10.0, 11.1], "rev-vdW-DF2": [9.2, 10.7, 11.7], "optB88-vdW": [5.8, 8.0, 9.4], "HSE06-D3(BJ)": [7.2, 9.1, 10.3], "ωB97M-V": [7.3, 9.1, 10.4], "spread": [3.4, 2.7, 2.3]}}}, "fastest_reaction_by_r²SCAN+rVV10_at_250_C": {"equation": "aniline → NHPh* + H*, by N–H scission, opening one of the face's Si–O bonds", "doubts": ["Some of these results are doubtful; see the notes after them."], "sort": "scission of its N–H bond", "lengths_at_its_top_Å": {"N–H, parting": 1.47, "O–Si, parting": 1.94, "H–O, forming": 1.08, "N–Si, forming": 1.85}, "bader_charge_of_the_gas's_atoms_at_its_end_e": -0.11, "vibrations": "calculated", "log10_prefactor_per_second_at_250_C": 11.6, "notes_on_the_results": {"doubts": ["By r²SCAN+rVV10 at 250 °C its product mostly falls back, so its rate rests on the assumed further step, and would be higher if that is quicker.", "One of its bonds parts where no saddle was located, so its saddle is that of another stage."]}}}}, "inhibitor_layers": {"Cu(111)": {"form": "a layer of C₆H₆N from aniline, held by N–Cu bonds (aniline → C₆H₆N* + ½ H₂)", "height_Å": 6.4, "bonds_to_the_face": {"N–Cu": {"for_each_molecule": 2.0, "mean_Å": 2.04}}, "share_of_the_face_hidden_from_above": 1.0, "widest_opening_from_above_Å": 0.1, "widest_opening_with_one_missing_Å": 1.8, "energy_of_adding_the_first_eV": {"r²SCAN+rVV10": -0.46, "rev-vdW-DF2": -0.1, "optB88-vdW": -0.18, "spread": "0.36 eV (78%)"}, "loss_by_H₂O": {"equation": "C₆H₆N* + H₂O → aniline + OH*", "doubts": ["Some of these results are doubtful; see the notes after them."], "reaction_energy_with_the_by_product_in_the_gas_eV": {"r²SCAN+rVV10": 0.24, "rev-vdW-DF2": 0.18, "optB88-vdW": 0.34, "spread": "0.16 eV (67%)"}, "the_same_with_the_product_settled_to_a_lower_form_which_the_rates_do_not_use_eV": {"r²SCAN+rVV10": 0.1, "rev-vdW-DF2": 0.03, "optB88-vdW": 0.17, "spread": "0.14 eV (140%)"}, "vibrations": "calculated", "log10_rate_per_molecule_per_second": {"r²SCAN+rVV10": [0.7, 0.9, 1.0], "rev-vdW-DF2": [-0.9, -0.4, 0.0], "optB88-vdW": [-0.5, 0.0, 0.3], "spread": [1.6, 1.3, 1.0]}, "notes_on_the_results": {"doubts": ["The layer is crowded, in that its weakest molecule gains 0.6 eV less than a lone one in r²SCAN+rVV10. Any one molecule's loss can relieve that, so a fast loss may only thin the layer."]}}, "notes_on_the_results": {"doubts": ["At 200 °C, with the inhibitor at 100 Pa and what it gives off at 0.1 Pa, this layer's free energy is about 1.2 eV a cell above that of the clean face, by r²SCAN+rVV10 and a lone molecule's thermal terms. So it would fill only with more of the inhibitor, or less of that gas."]}}, "methylated SiO₂": {"form": "a layer of C₆H₆N and H from aniline, held by N–Si bonds, in which each molecule has opened one of the face's own bonds (aniline → C₆H₆N* + H*)", "doubts": ["Some of these results are doubtful; see the notes after them."], "molecules_in_the_cell": 4, "molecules_per_nm2": 2.8, "height_Å": 4.1, "bonds_to_the_face": {"N–Si": {"for_each_molecule": 1.0, "mean_Å": 1.73}}, "hydrogen_bonds": {"the face's O–H to its N": {"for_each_molecule": 0.2, "mean_Å": 2.0}}, "share_of_the_face_hidden_from_above": 0.73, "widest_opening_from_above_Å": 4.7, "widest_opening_with_one_missing_Å": 4.7, "face's_protons_left_in_the_cell": {"O–H": 4}, "energy_of_adding_the_first_eV": {"r²SCAN+rVV10": -1.29, "rev-vdW-DF2": -1.26, "optB88-vdW": -1.42, "HSE06-D3(BJ)": -1.39, "ωB97M-V": -1.32, "spread": "0.16 eV (12%)"}, "notes_on_the_results": {"doubts": ["By r²SCAN+rVV10 this form wouldn't be taken up in 100 s at 100 Pa and then stay for a second, between 100 and 300 °C, so the layer may not form.", "Its first molecule's energy is -1.29 eV in r²SCAN+rVV10, where the separate calculation of its reactions on the clean face gave -0.45, at another site or in another pose or cell."]}}}, "precursor_on_a_full_layer": {"methylated SiO₂": "It wasn't calculated, since this layer isn't shown to stay at any of these temperatures, by any of the methods."}, "precursor_on_a_layer_with_one_molecule_missing": {"Cu(111)": {"note": "These take the layer as given, though r²SCAN+rVV10 doesn't show it to stay at 350 °C.", "cell": "1.48 nm², with 199 atoms in the slab and its layer, 2×2 k-points and a cutoff of 510 eV", "not_searched": ["The products of scission of its Hf–Cl bond didn't keep their bonds as DFT relaxed them."], "whole_molecule": {"held_by": "no bond or hydrogen bond, going by distances", "shortest_distances_Å": {"its Hf to an inhibitor's H": 3.23}, "height_of_its_Hf_above_the_undisturbed_layer's_highest_heavy_atom_Å": 3.1, "bader_charge_of_the_bound_molecule_e": -0.01, "binding_energy_eV": {"r²SCAN+rVV10": -0.38, "rev-vdW-DF2": -0.32, "optB88-vdW": -0.5, "spread": "0.18 eV (47%)"}, "vibrations": "estimated", "desorption": {"log10_rate_constant_per_second": {"r²SCAN+rVV10": ["at once", "at once", "at once"], "rev-vdW-DF2": ["at once", "at once", "at once"], "optB88-vdW": [11.8, 12.8, "at once"]}}}}, "methylated SiO₂": "It wasn't calculated, since this layer isn't shown to stay at any of these temperatures, by any of the methods."}, "run_times": {"about": "Measured hours of all the calculations that this pair draws on, most of which other records share. A card is a GPU.", "programs": ["dft", "dft", "PET-MAD-S 1.6.0", "dft-python", "simple-dftd3 1.7"], "r²SCAN+rVV10": {"core_hours": 837.88}, "rev-vdW-DF2": {"core_hours": 158.91}, "optB88-vdW": {"core_hours": 162.64}, "HSE06-D3(BJ)": {"core_hours": 24.45, "card_hours": 0.01}, "ωB97M-V": {"core_hours": 66.72, "card_hours": 0.02}, "searches, and other runs": {"core_hours": 716.35, "card_hours": 0.19}}}